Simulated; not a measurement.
{"formula": "TaV2MoO6", "space_group": "R3", "property": "infrared spectrum", "method": {"name": "r²SCAN+U (U = 1 eV on V and 2.7 eV on Mo), from the harmonic vibrations at Γ and the Born charges, with those charges from Berry phases, and with the electronic permittivity in HSE06", "program": "dft", "known_error": "In our tests of r²SCAN on 200 measured infrared and Raman lines of 41 crystals, half of the frequencies were within 1.6% and nine in ten within 7%, soft ones worst, but no intensity was compared with a measurement; none of those tests was on a magnet."}, "notes": ["In our tests HSE06's electronic permittivity was 5% below the measured one in MnO, and 7 to 25% below PBEsol+U's in four oxides.", "By symmetry, the optical modes are 9A + 9E, seen in both Raman and infrared spectra.", "Only a few kinds of bond are examined in naming a mode's motion, so it may also stretch others.", "The lines are at their harmonic, transverse frequencies. Stability away from Γ wasn't calculated. Intensities are areas, averaged over directions and for a mole of the formula as it's written. A relative one has the largest as 100. Brackets give the direction of the field that is absorbed. Only the main shares of the kinetic energy are given.", "The values leave out spin–orbit coupling.", "The remaining notes are on the crystal's structure and ground state.", "The gap in r²SCAN+U may be too narrow, but a U on Mo or W can also open a gap in a crystal that is really a metal.", "r²SCAN+U can choose the wrong magnetic order, or give one to a crystal that really has none."], "caution": "Some of these results are doubtful; see the notes after them.", "values": {"infrared_active_lines": 18, "strongest_line_cm-1": 485, "its_intensity_km_per_mol": 2205, "total_intensity_km_per_mol": 9001, "highest_polar_longitudinal_frequency_cm-1": 727, "lines": [{"frequency_cm-1": 178, "symmetry": "E (⊥ c)", "relative_intensity": 17, "raman_active": true, "kinetic_energy": "Ta 43%, V 28%, Mo 18%"}, {"frequency_cm-1": 179, "symmetry": "A (∥ c)", "relative_intensity": 8, "raman_active": true, "kinetic_energy": "Ta 45%, V 41%"}, {"frequency_cm-1": 229, "symmetry": "E (⊥ c)", "relative_intensity": 0, "raman_active": true, "kinetic_energy": "Mo 36%, V 31%, O 23%"}, {"frequency_cm-1": 234, "symmetry": "A (∥ c)", "relative_intensity": 5, "raman_active": true, "kinetic_energy": "Mo 50%, V 40%"}, {"frequency_cm-1": 270, "symmetry": "E (⊥ c)", "relative_intensity": 2, "raman_active": true, "kinetic_energy": "V 79%, O 18%"}, {"frequency_cm-1": 297, "symmetry": "E (⊥ c)", "relative_intensity": 7, "raman_active": true, "kinetic_energy": "O 64%, Mo 19%"}, {"frequency_cm-1": 315, "symmetry": "A (∥ c)", "relative_intensity": 17, "raman_active": true, "kinetic_energy": "O 78%, V 16%"}, {"frequency_cm-1": 328, "symmetry": "A (∥ c)", "relative_intensity": 3, "raman_active": true, "kinetic_energy": "V 61%, Mo 18%"}, {"frequency_cm-1": 363, "symmetry": "E (⊥ c)", "relative_intensity": 21, "raman_active": true, "kinetic_energy": "O 89%"}, {"frequency_cm-1": 371, "symmetry": "A (∥ c)", "relative_intensity": 0, "raman_active": true, "kinetic_energy": "O 95%"}, {"frequency_cm-1": 431, "symmetry": "E (⊥ c)", "relative_intensity": 49, "raman_active": true, "kinetic_energy": "O 90%", "motion": "stretches V–O"}, {"frequency_cm-1": 449, "symmetry": "A (∥ c)", "relative_intensity": 12, "raman_active": true, "kinetic_energy": "O 86%", "motion": "stretches V–O"}, {"frequency_cm-1": 485, "symmetry": "E (⊥ c)", "relative_intensity": 100, "raman_active": true, "kinetic_energy": "O 89%", "motion": "stretches V–O"}, {"frequency_cm-1": 504, "symmetry": "A (∥ c)", "relative_intensity": 89, "raman_active": true, "kinetic_energy": "O 93%", "motion": "stretches V–O"}, {"frequency_cm-1": 543, "symmetry": "A (∥ c)", "relative_intensity": 17, "raman_active": true, "kinetic_energy": "O 98%", "motion": "stretches V–O and Ta–O"}, {"frequency_cm-1": 544, "symmetry": "E (⊥ c)", "relative_intensity": 33, "raman_active": true, "kinetic_energy": "O 96%", "motion": "stretches V–O and Ta–O"}, {"frequency_cm-1": 620, "symmetry": "E (⊥ c)", "relative_intensity": 24, "raman_active": true, "kinetic_energy": "O 98%", "motion": "stretches Ta–O"}, {"frequency_cm-1": 713, "symmetry": "A (∥ c)", "relative_intensity": 4, "raman_active": true, "kinetic_energy": "O 100%", "motion": "stretches Ta–O"}]}, "structure": {"cell": {"a": 5.182, "c": 14.574}, "sites": [["Ta", "3a", 0, 0, 0], ["V", "3a", 0, 0, 0.1906], ["V", "3a", 0, 0, 0.6913], ["Mo", "3a", 0, 0, 0.5022], ["O", "9b", 0.0084, 0.7016, 0.0916], ["O", "9b", 0.0193, 0.3326, 0.5979]], "relaxed_in": "r²SCAN+U (U = 1 eV on V and 2.7 eV on Mo)", "starting_structure": "a calculated one from the Alexandria database"}, "ground_state": {"method": "r²SCAN+U", "program": "dft", "energy_above_hull_meV_per_atom": 69, "magnetic_order": "antiferromagnetic", "kind_of_order_is_decided_in_this_method": false}, "notes_on_the_results": {"notes": ["The second strongest line, at 504 cm⁻¹, is 89% as strong as the strongest, so a small error could make them change places.", "The Born charges, as means over directions and each element's atoms, are 7.55 for Ta, 1.38 for V, 3.84 for Mo and −2.36 for O. A line's dipole needn't follow from the mean Born charges, since their principal values run from 1.12 to 1.64 for V and from −4.05 to −1.12 for O.", "The remaining notes are on the crystal's structure and ground state.", "The lowest calculated mixture of competing phases rests on the fitted energy of Mo, with which that metal's compounds are usually off by 0.1 eV for each of its atoms, and seldom by over 0.3. Alloys and other metal-rich compounds of Mo are left out in r²SCAN+U, and one of them might lower the mixture.", "The magnetic order is undecided, since the runs disagree on how the lowest states rank."]}, "run_times": {"this_property": ["r²SCAN+U finite-difference Γ-point phonons with their ground state (20 atoms, 81 k-points, spin-polarised): 7.0 min on 16 vCPUs (AMD EPYC).", "r²SCAN+U single point with Berry-phase polarisation, 21 runs (20 atoms, 6×6×6 k-mesh, spin-polarised): 15 to 81 s each on 16 vCPUs (AMD EPYC), summing to 22 min.", "HSE06 single point (20 atoms, 25 k-points, spin-polarised): 20 s on 16 vCPUs (AMD EPYC).", "HSE06 DFPT permittivity and Born charges with their ground state (20 atoms, 25 k-points, further k-points of its own for the field's response, spin-polarised): 3.2 min on 32 vCPUs (AMD EPYC).", "Together these used 9.4 vCPU-hours."]}}